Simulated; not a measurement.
{"formula": "BaFe2Se4", "space_group": "I4/m", "property": "band gap and magnetic moments under pressure", "method": {"name": "r²SCAN, from cells of slightly less and more volume with the shape and atoms relaxed, at 0 K", "program": "dft", "known_error": "In our tests of r²SCAN on nine mostly stiff crystals without moments, the gap's dE/d ln V was on average 1.0 eV from the measured one and its dE/dP 7 meV per GPa, though a soft crystal's error per GPa can be many times that, and those tests say nothing of a magnet's slopes."}, "notes": ["The remaining notes are on the crystal's structure and ground state.", "A real form can lie above another if it is made at high pressure or temperature. DFT can also misrank two forms, as r²SCAN puts rutile above anatase, and hcp Co above bcc.", "r²SCAN can choose the wrong magnetic order, or give one to a crystal that really has none."], "caution": "The crystal's structure or ground state is in some doubt; see the notes after the results.", "values": {"gap_slope_with_pressure_meV_per_GPa": -46.7, "gap_slope_with_log_volume_eV": 1.27, "least_direct_gap_slope_with_log_volume_eV": 1.65, "log_moment_slope_with_log_volume": 0.33, "hydrostatic_bulk_modulus_GPa": 27.1}, "structure": {"cell": {"a": 8.091, "c": 5.58}, "sites": [["Ba", "2a", 0, 0, 0], ["Fe", "4d", 0, 0.5, 0.25], ["Se", "8h", 0.1987, 0.3761, 0]], "relaxed_in": "r²SCAN", "starting_structure": "a calculated one from the Materials Project"}, "ground_state": {"method": "r²SCAN", "program": "dft", "energy_above_hull_meV_per_atom": 14, "band_gap_eV": 1.1, "magnetic_order": "antiferromagnetic"}, "notes_on_the_results": {"notes": ["With 2% less and more volume (steps of 0.02 in ln V), and the shape and atoms relaxed, in the same magnetic order, the pressure changes by +0.58 and −0.51 GPa, which is a bulk modulus of 27.1 GPa. Each 1% of volume changes a by 0.34% and c by 0.32%.", "The r²SCAN gap changes by −25 meV when squeezed and by +26 meV when stretched, so dE/d ln V is 1.27 eV and dE/dP is −46.7 meV per GPa.", "The least direct gap changes by −32 meV when squeezed and by +34 meV when stretched, so its dE/d ln V is 1.65 eV and its dE/dP is −60.7 meV per GPa.", "The integral of the spin density's size, which is 1.05 μB per atom, changes by −0.67% when squeezed and by +0.64% when stretched, so d ln m/d ln V is 0.33.", "The remaining notes are on the crystal's structure and ground state.", "The crystal lies 14 meV per atom above another structure of this formula, one from our own calculations in space group Cccm.", "Without a U, the gap in r²SCAN of a compound with moments on an open d shell can be several times too narrow."]}, "run_times": {"this_property": ["r²SCAN relaxation in a fixed cell, 5 runs (7 atoms, 256 k-points, spin-polarised): from 17 s (3 steps) to 23 s (4 steps) on 16 vCPUs (AMD EPYC), summing to 97 s.", "r²SCAN single point with band energies, 3 runs (7 atoms, 256 k-points, bands at 28 k-points, spin-polarised): 35 to 37 s each on 4 vCPUs (AMD EPYC), summing to 1.8 min.", "Together these used 33 vCPU-minutes."]}}